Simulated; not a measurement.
{"formula": "LaYAl4", "space_group": "F-43m", "property": "relaxed structure and formation energy", "method": {"name": "r²SCAN", "program": "dft", "known_error": "On alloys and other crystals with few anions or none in our tests, it missed measured formation enthalpies by 0.05 eV per atom and volumes by 1.5% on average. Its competing phases and elements may have used any of our builds. Put on one zero, their energies agreed within 0.13 meV per atom in nine of ten, but about one magnetic run in fifty ended in another state."}, "notes": ["A learned potential took the relaxation's first steps, and DFT finished it. No distortion of lower symmetry was looked for, except any that an order of spins or orbitals brings, so the crystal may be unstable against one.", "The hull is built from a list of measured and predicted phases of these elements, in the same method. Most of those were relaxed by a learned potential and then loosely by DFT, which in a few left the potential's cell as it was.", "In our tests the cohesive energies of 22 transition metals missed by 0.4 eV per atom on average, and a compound carries its elements' errors in proportion.", "The states at the Fermi level are averaged over about 0.1 eV.", "The formation energy is relative to double hcp La, hcp Y (ferromagnetic in r²SCAN, unlike the real metal; the moments lower that metal by about 40 meV per Y atom) and fcc Al.", "Our list of phases has no other structure of this formula, so none was compared.", "The relaxed crystal is itself among the listed phases, one from the Materials Project."], "values": {"formation_energy_eV_per_atom": -0.533, "energy_above_hull_meV_per_atom": 28, "cohesive_energy_eV_per_atom": 4.27, "band_gap_eV": 0.0, "states_at_fermi_level_per_eV_per_atom": 0.81, "unenhanced_sommerfeld_coefficient_mJ_per_K2_per_mol_of_atoms": 1.92, "density_g_per_cm3": 4.35, "volume_Å3_per_atom": 21.37, "magnetic_order": "none", "dimensions_of_bonding": 3, "is_polar": false, "nearest_neighbours_Å": {"Al–Al": 2.83, "La–Al": 3.32, "Y–Al": 3.32}, "neighbours": {"La": "12 Al at 3.32 Å and 4 Y at 3.47 Å", "Y": "12 Al at 3.32 Å and 4 La at 3.47 Å", "Al": "6 Al at 2.83 Å, 3 Y at 3.32 Å and 3 La at 3.32 Å [icosahedron]"}, "lowest_mixture_of_other_formulas": [{"formula": "LaAl2", "space_group": "Fd-3m", "share_of_atoms": 0.5, "formation_energy_eV_per_atom": -0.541, "structure_is_from": "the Materials Project"}, {"formula": "YAl2", "space_group": "Fd-3m", "share_of_atoms": 0.5, "formation_energy_eV_per_atom": -0.581, "structure_is_from": "the Materials Project"}], "energy_above_that_mixture_meV_per_atom": 28}, "structure": {"cell": {"a": 8.004}, "sites": [["La", "4a", 0, 0, 0], ["Y", "4c", 0.25, 0.25, 0.25], ["Al", "16e", 0.625, 0.625, 0.625]], "relaxed_in": "r²SCAN", "before_relaxation": {"source": "a calculated one from the Materials Project", "space_group": "F-43m", "cell": {"a": 8.023}, "sites": [["La", "4a", 0, 0, 0], ["Y", "4c", 0.25, 0.25, 0.25], ["Al", "16e", 0.625, 0.625, 0.625]]}}, "notes_on_the_results": {"notes": ["No lower state came from starting with parallel or opposed spins. The first, coarse run had moments, which died in the relaxation."]}, "run_times": {"relaxation_and_ground_state": ["The learned potential PET-MAD, first guess at the structure, which DFT may not use (6 atoms): 10 s on 4 vCPUs (AMD EPYC).", "r²SCAN single point, 9 runs: from 5 s (6 atoms, 7×7×7 k-mesh, light settings) to 16 s (12 atoms, 216 k-points, spin-polarised, light settings) on 4 vCPUs (AMD EPYC), summing to 67 s.", "r²SCAN single point (12 atoms, 256 k-points, spin-polarised, light settings): 7 s on 16 vCPUs (AMD EPYC).", "r²SCAN relaxation, 2 runs (6 atoms, 7×7×7 k-mesh, spin-polarised, 4 steps): 15 to 16 s each on 4 vCPUs (AMD EPYC).", "r²SCAN single point with band energies (6 atoms, 7×7×7 k-mesh, bands at 72 k-points): 9 s on 4 vCPUs (AMD EPYC).", "Together these used 9.7 vCPU-minutes."]}}